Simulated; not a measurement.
{"property": "migration barrier of a dopant or an impurity", "host": "La2O3", "host_structure": "hexagonal", "guest": "Pt", "defect": "interstitial Pt", "charge": 2, "unpaired_electrons": 0, "choice_of_charge": "A rough first look in r²SCAN tried the charges +2, +1 and 0. This one was taken as the lowest of those over part of the gap. It needn't be the stable one at a given Fermi level.", "definition": "The highest point of the lowest path that was found on which the guest can travel without end in at least one direction, counted from the defect's lowest form (a form is a relaxed local minimum), at a fixed charge and spin. As for diffusion in equilibrium, the path needn't pass through that form, though a guest that starts there has to get out of it first. The guest may take a host atom's site while that atom stays beside it (within 3.3 Å for the lowest form, unless the path has a lower one, and about 4.7 Å on the way, or 0.3 Å more in the larger cell). It leaves out the energy to form the defect, and any trapping at others.", "method": "Plane-wave PAW DFT in our DFT code, on the host's r²SCAN lattice, with the supercell fixed and all atoms free. Forms were relaxed from many starts and joined by climbing-image elastic bands, in r²SCAN at 420 eV, in 90 sites with one mean-value k-point. The search then went on from its low forms and hops in 240 sites with the Γ point. In all it took 181 relaxations and 136 bands in r²SCAN. r²SCAN's barrier is from single points on the deciding structures, at 520 eV with one mean-value k-point. HSE06's adds to each of those the change from r²SCAN to HSE06 in the 90-site cell, where both relaxed the forms and the bands. HSE06 had no search of its own. The barrier has no spin polarisation. Single points at 420 eV, with the searches' k-points, then tested the lowest form and the highest saddle against r²SCAN's triplet and, if that lay under 2.5 eV above, against a start with opposite spins. Warnings about magnetism can come from those. A charged cell has a uniform background, and no correction, which would nearly cancel in a barrier. There is no zero-point, thermal, spin–orbit or added dispersion term.", "known_errors": "Against measured barriers of interstitials, r²SCAN missed 13 in covalent semiconductors, mostly silicon, by 0.11 eV on average (at worst 0.75 too low); 5 of H, Li and He in TiO₂, SnO₂ and In₂O₃ by 0.42 eV on average (at worst 1.15 too low); and 10 loosely measured ones, most in nitrides, by 0.43 eV on average (at worst 1.15 too low). HSE06 did about as well. None was of a halogen or in HfO₂, ZrO₂ or Al₂O₃, and a measured barrier can include trapping or be along a harder direction. The search can miss a lower form or path. A second one, with other random starts and twice the effort, moved 3 of 97 barriers by over 0.1 eV. VASP, on the same structures, came within 0.02 eV of 18 r²SCAN barriers of closed-shell defects in hosts with a gap, on average, and 0.11 at worst.", "migration_barrier_eV": {"r2SCAN": 1.84, "HSE06": 2.0}, "r2SCAN_barrier_is_for_travel": "within the (0 0 1) plane", "directions": {"about": "These are r²SCAN's as relaxed, and those by extent count from form A. Directions and planes are in the conventional cell, and stand for their equivalents, which together may span more dimensions than one path does. All but the lowest had a lighter search, and so are upper bounds.", "r2SCAN_barriers_by_extent_of_travel_eV": {"within the (0 0 1) plane": 1.84, "in all three dimensions": 3.23}}, "path": {"about": "Structures and energies here are r²SCAN's as relaxed, before the final single points, and energies count from form A. A letter stands for all of a form's copies by symmetry, and a hop may be taken either way. Up to five of the lowest forms are listed, with those on the path. Other atoms than those named may lie well off their sites.", "forms": {"A": {"r2SCAN_energy_eV": 0.0, "is": "Pt between the sites. Nearest to the guest are 4 O at 2.07 Å."}, "B": {"r2SCAN_energy_eV": 0.02, "is": "Pt between the sites. Nearest to the guest are 4 O at 2.06 to 2.10 Å."}, "C": {"r2SCAN_energy_eV": 0.16, "is": "Pt between the sites. Nearest to the guest are 4 O at 2.01 to 2.11 Å."}, "D": {"r2SCAN_energy_eV": 0.17, "is": "Pt between the sites. Nearest to the guest are 4 O at 2.08 Å."}, "E": {"r2SCAN_energy_eV": 0.53, "is": "Pt between the sites. Nearest to the guest are 4 O at 2.06 to 2.07 Å."}, "F": {"r2SCAN_energy_eV": 1.2, "is": "Pt between the sites. Nearest to the guest are 4 O at 2.03 to 2.10 Å."}}, "hops": [{"hop": 1, "between": ["B", "A"], "largest_moves": "O by 0.8 Å", "r2SCAN_energies_along_it_eV": [0.02, 0.04, 0.03, 0.01, 0.0]}, {"hop": 2, "between": ["B", "F"], "largest_moves": "Pt by 1.8 Å, O by 1.1 Å and O by 1.0 Å", "r2SCAN_energies_along_it_eV": [0.02, 0.28, 1.12, 1.31, 1.59, 1.84, 1.54, 1.2], "is_the_highest": true, "its_moments_or_occupations_change_on_the_way": true}], "a_sequence_of_hops_that_repeats": [1, 2, 2, 1], "at_the_highest_saddle": "Nearest to the guest are 3 O at 1.97 to 2.02 Å."}, "r2SCAN_as_relaxed_by_sites_in_the_supercell_eV": {"90": 1.92, "240": 1.84, "90, for the larger cell's form and saddle": 1.93}, "structures": {"about": "The cells are the host's r²SCAN ones. The atoms are those within 4.5 Å of the guest, in Å from it, as r²SCAN relaxed them. The saddle needn't lie beside the lowest form.", "space_group": "P-3m1 (164)", "conventional_cell_ang": [[3.936, 0.0, 0.0], [-1.968, 3.408, 0.0], [0.0, 0.0, 6.124]], "supercell_ang": [[15.743, 0.0, 0.0], [-7.872, 13.634, 0.0], [0.0, 0.0, 18.372]], "lowest_form": ["Pt 0.00 0.00 0.00", "O 1.61 -1.10 0.70", "O -1.61 -1.10 0.70", "O 1.61 1.10 -0.70", "O -1.61 1.10 -0.70", "La -2.04 -1.21 -1.79", "La -2.04 1.22 1.79", "La 2.04 -1.22 -1.79", "La 2.04 1.22 1.79", "O 0.00 2.36 1.91", "O 0.00 -2.36 -1.92", "La 0.00 -2.40 1.93", "La 0.00 2.40 -1.93", "O 0.00 -0.24 3.30", "O 0.00 0.24 -3.31"], "highest_saddle": ["Pt 0.00 0.00 0.00", "O 1.08 -0.31 -1.62", "O -0.64 0.73 1.77", "O -1.96 -0.04 -0.49", "La -0.80 1.23 -2.30", "La 1.47 -0.44 2.37", "O 1.36 -2.44 1.03", "O 2.93 0.66 0.88", "O -0.74 3.09 -0.89", "La 1.32 -2.67 -1.46", "La -2.74 -0.34 1.87", "La -0.71 3.15 1.59", "O -1.00 -1.53 -3.16", "La 3.25 0.86 -1.52", "O -2.67 -2.51 0.99", "O -0.68 -1.74 3.31", "O -0.66 -3.68 -0.77", "La -2.59 -2.49 -1.45", "O 1.27 2.30 -3.07", "La -0.66 -3.65 1.67", "O 1.51 2.08 3.28"]}, "warnings_in_any_run_including_those_set_aside": {"cutoff_below_recommended": "The cutoff of 420 eV is below the recommended 500 eV.", "changed_orbitals": "An atom's p, d or f electrons moved to other orbitals or atoms between two SCF runs.", "neb_end_point": "The first end point is at least 0.121 eV higher than another geometry on the same side of the energy maximum, so the barrier from this end point is underestimated.", "neb_electronic_states": "The barrier may be based on energies from two different electronic states.", "barrier_in_doubt": "The path is highest at an end point, so it has no barrier, to the accuracy of force_tolerance.", "lost_moment": "An atom or the cell lost its initial magnetic moment."}, "run_times": ["a first look at one charge, with several r²SCAN relaxations side by side, in our DFT code (91 atoms): 579 s on 16 vCPUs (AMD EPYC).", "a stretch of the search, which is many r²SCAN relaxations and elastic bands, in our DFT code, 6 runs (91 to 241 atoms): 278 to 7,169 s each on 16 vCPUs (AMD EPYC).", "r²SCAN single point, in our DFT code, 2 runs (91 atoms): 34 to 36 s each on 16 vCPUs (AMD EPYC).", "r²SCAN single point, at the higher cutoff and on the finer mesh, in our DFT code, 5 runs (241 atoms): 124 to 152 s each on 16 vCPUs (AMD EPYC).", "relaxations in r²SCAN and then in HSE06, in our DFT code, 3 runs (91 atoms): 130 to 145 s each on 16 vCPUs (AMD EPYC).", "elastic bands in r²SCAN and then in HSE06, with their ends' relaxations, in our DFT code, 2 runs (91 atoms): 753 to 873 s each on 16 vCPUs (AMD EPYC).", "HSE06 single point, in our DFT code (91 atoms): 93 s on 16 vCPUs (AMD EPYC).", "r²SCAN single points that test a closed shell against spin-polarised states, in our DFT code (241 atoms): 451 s on 16 vCPUs (AMD EPYC).", "r²SCAN and HSE06 single points that test a closed shell against spin-polarised states, in our DFT code, 2 runs (91 atoms): 294 to 306 s each on 16 vCPUs (AMD EPYC)."]}